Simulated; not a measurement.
{"formula": "Mg6ZnSn", "space_group": "Amm2", "property": "orbital make-up of the electronic states", "method": {"name": "r²SCAN, with Löwdin's projections of the states", "program": "our DFT code", "known_error": "In our tests on 61 crystals, our DFT code and VASP agreed within 0.05 eV on a centre and 1 point on a share nine times in ten, but another choice of orbitals often changes a share by 10 to 60% of itself, and typically moves a centre by 0.1 eV, or by 0.3 for an early metal's d and 0.7 for a metal's p."}, "notes": ["Our DFT code projects the states on free atoms' orbitals, made orthogonal by Löwdin's method, and our own script averages over energy, so counts and shares are approximate.", "A shell's centre is the mean energy of the middle 80% of its filled states, over all its element's atoms, and its marks are the means around their 10% and 90% points. Its count includes its share of the bonds, so a formally empty shell has one too.", "In our tests against measurement (in arXiv:1505.05245 and arXiv:2007.11150), r²SCAN put the d states of Zn and Cd 1.6 to 3.2 eV too high.", "Energies are from the Fermi level, and states are counted down to −17 eV. A shell may have gaps between its marks, so its centre is a mean and needn't be a level. Weight in a distant band can pull a mark far out, and the centre too.", "Densities of states are of both spins, and are converged to about 5%, except beside narrow peaks and in dips. Those at the Fermi level are averaged over about 0.1 eV, so beside a steep edge they take in its tail.", "These states are calculated without spin–orbit coupling, which would split Sn 5p."], "caution": "Some of these results are doubtful; see the notes after them.", "values": {"filled_shells": {"Zn 3d": {"electrons_per_atom": 10.0, "centre_eV": -7.42, "lower_mark_eV": -7.5, "upper_mark_eV": -7.4}, "Sn 5s": {"electrons_per_atom": 1.8, "centre_eV": -7.59, "lower_mark_eV": -9.0, "upper_mark_eV": -2.9}, "Sn 5p": {"electrons_per_atom": 4.1, "centre_eV": -3.06, "lower_mark_eV": -5.6, "upper_mark_eV": -0.8}}, "states_at_the_fermi_level_per_eV_per_atom": 0.36, "mean_states_per_eV_per_atom_in_ranges_from_the_fermi_level": {"−1.5 to 0 eV": 0.34, "−0.3 to 0 eV": 0.35, "0 to 0.3 eV": 0.37, "0 to 1.5 eV": 0.4}, "shares_at_the_fermi_level_percent": {"Sn 5p": 18, "Sn 5s": 1, "the rest": 80}, "states_at_the_fermi_level_per_eV_per_atom_of_its_element": {"Zn 3d": 0.007, "Sn 5s": 0.042, "Sn 5p": 0.52}}, "structure": {"cell": {"a": 4.97, "b": 6.511, "c": 10.564}, "sites": [["Mg", "2a", 0, 0, 0], ["Mg", "2a", 0, 0, 0.4994], ["Mg", "4d", 0, 0.2376, 0.2465], ["Mg", "4e", 0.5, 0.2495, 0.4219], ["Zn", "2b", 0.5, 0, 0.167], ["Sn", "2b", 0.5, 0, 0.6731]], "relaxed_in": "r²SCAN", "starting_structure": "a calculated one from the Alexandria database"}, "ground_state": {"method": "r²SCAN", "program": "our DFT code", "energy_above_hull_meV_per_atom": 106, "magnetic_order": "none"}, "notes_on_the_results": {"notes": ["Within 1.5 eV of the Fermi level the density of states, per eV and atom and averaged over about 0.1 eV, is highest (0.47) at +1.00 eV. Within 1.5 eV of the Fermi level it is lowest (0.32) at −0.65 eV.", "The rest of the states lies in shells that aren't named, such as most elements' outer s, or in no orbital, as between the atoms. At the Fermi level it is so large that the named shells are a poor description. Most metals' empty p shells aren't projected on, so their neighbours' counts and shares take in part of that weight.", "The remaining notes are on the crystal's structure and ground state.", "Another structure of this formula, one from Alexandria in space group P4/mmm, lies 48 meV per atom below the crystal."]}, "run_times": {"this_property": ["Our DFT code, r²SCAN single point with density of states (8 atoms, 7×7×7 k-mesh, 1,872-point k-mesh for the density of states): 24 s on 16 vCPUs (AMD EPYC)."]}}